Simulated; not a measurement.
{"series": "A molecule breaks one of a surface atom's bonds (the etchant: X₂; the proton's relay: none; the surface: Si₀.₅Ge₀.₅(100)-(2×1), with one X on each dimer atom; the site: atom 55, (*Si)₂SiX₂; the bond: to *Si (a back bond); the atom's end groups: X₂; the atom's bonds to the solid: 2; the earlier steps: 1 × X₂)", "what_changes": "the halogen X", "about": "These values are gathered from the members' own records, and the series may have further members that aren't given here. A pair of members is compared in the methods that have both. The methods disagree on it if two put it in opposite orders, each by more than any stated margin, and it's otherwise too close to tell if one is within that margin. Signs are counted likewise. A percentage is null where the mean size is within the margin. Agreement between methods doesn't show that they're right.", "quantities": [{"quantity": "the adsorption energy, in eV", "methods_and_checks": [{"for": ["F"], "about": "Plane-wave PAW DFT on slabs in VASP 6.6.1, with no zero-point terms. A learned potential proposed the structures, r²SCAN+rVV10 converged them, and any other method is a single point on those. Where 17 saddles from the same search were set against experiments, mostly for small molecules on silicon and metals, r²SCAN+rVV10's energy from the gas was off by 0.38 eV on average (70% of their mean size), and too low in 16. Against seven measured activation energies of eliminations from silanes, halodisilanes and germanes in the gas, r²SCAN+rVV10 with zero-point terms was off by 0.18 eV on average (8%), and missed our mark on the changes between like reactions (0.28 eV off, or about 100% of their mean size). On those molecules ωB97M-V (7%) and CCSD(T) (5%) met our marks. The highest step of one atom's removal didn't predict the measured activation energies of eight whole etches of Si and SiO₂, and missed our mark. Three of those, all by halogens or their atoms, had a stage for which no path to a stable product was found, and the other five were off by 0.8 eV on average (about 80%). These checks, and any counts of repeated searches, are from calculations in our DFT code, another code. The quickest 26 of 28 steps that were searched afresh in both codes had the same sort of outcome, though in one a search found only a part of the path. Their r²SCAN+rVV10 barriers and other energies differed by a mean 0.018 eV (under 2%), and by at most 0.05 eV but for two reaction energies (0.13 and 0.28 eV), whose searches probably found different products. The other 2 weren't compared. RPBE has no dispersion term, so can put a state that dispersion binds, as it does a large adsorbed molecule, far too high. The methods' agreement is therefore also counted without it."}, {"for": ["Cl"], "about": "Plane-wave PAW DFT on slabs in VASP 6.6.1, with no zero-point terms. A learned potential proposed the structures, r²SCAN+rVV10 converged them, and any other method is a single point on those. Where 17 saddles from the same search were set against experiments, mostly for small molecules on silicon and metals, r²SCAN+rVV10's energy from the gas was off by 0.38 eV on average (70% of their mean size), and too low in 16. Against seven measured activation energies of eliminations from silanes, halodisilanes and germanes in the gas, r²SCAN+rVV10 with zero-point terms was off by 0.18 eV on average (8%), and missed our mark on the changes between like reactions (0.28 eV off, or about 100% of their mean size). On those molecules ωB97M-V (7%) and CCSD(T) (5%) met our marks. The highest step of one atom's removal didn't predict the measured activation energies of eight whole etches of Si and SiO₂, and missed our mark. Three of those, all by halogens or their atoms, had a stage for which no path to a stable product was found, and the other five were off by 0.8 eV on average (about 80%). These checks, and any counts of repeated searches, are from calculations in our DFT code, another code. The quickest 26 of 28 steps that were searched afresh in both codes had the same sort of outcome, though in one a search found only a part of the path. Their r²SCAN+rVV10 barriers and other energies differed by a mean 0.018 eV (under 2%), and by at most 0.05 eV but for two reaction energies (0.13 and 0.28 eV), whose searches probably found different products. The other 2 weren't compared. RPBE has no dispersion term, so can put a state that dispersion binds, as it does a large adsorbed molecule, far too high. The methods' agreement is therefore also counted without it. A value “on a cluster” is a hybrid's on the slab, corrected to the named method on a cluster that is cut from it, and so isn't independent of that hybrid's."}], "members": [{"member": "F", "note": "Its own record lists a doubt. A search for the etchant's first reaction there has a record of its own.", "r²SCAN+rVV10": -0.23, "HSE06-D3(BJ)": -0.01, "rev-vdW-DF2": -0.14, "RPBE": 0.21}, {"member": "Cl", "note": "Its own record lists a doubt. Its layer is crowded, and the value includes that strain or its relief.", "r²SCAN+rVV10": -0.21, "HSE06-D3(BJ)": -0.21, "rev-vdW-DF2": -0.2, "RPBE": 0.09, "ωB97M-V on a cluster": -0.19}], "agreement": {"margin": 0.03, "all methods but RPBE and ωB97M-V on a cluster": {"on_each_member's_sign": {"agree": 1, "disagree": 0, "too_close_to_tell": 1}, "on_each_pair's_order": {"agree": 0, "disagree": 0, "too_close_to_tell": 1}}, "all methods": {"on_each_member's_sign": {"agree": 0, "disagree": 2}, "on_each_pair's_order": {"agree": 0, "disagree": 0, "too_close_to_tell": 1}}, "HSE06-D3(BJ) against r²SCAN+rVV10": {"on_each_member's_sign": {"agree": 1, "disagree": 0, "too_close_to_tell": 1}, "on_each_pair's_order": {"agree": 0, "disagree": 0, "too_close_to_tell": 1}, "mean_difference": 0.11, "mean_absolute_difference_as_percent_of_the_mean_size": 50.0, "mean_absolute_difference_in_changes_between_members_as_percent_of_their_mean_size": null}, "rev-vdW-DF2 against r²SCAN+rVV10": {"on_each_member's_sign": {"agree": 2, "disagree": 0}, "on_each_pair's_order": {"agree": 0, "disagree": 0, "too_close_to_tell": 1}, "mean_difference": 0.05, "mean_absolute_difference_as_percent_of_the_mean_size": 22.7, "mean_absolute_difference_in_changes_between_members_as_percent_of_their_mean_size": null}, "RPBE against r²SCAN+rVV10": {"on_each_member's_sign": {"agree": 0, "disagree": 2}, "on_each_pair's_order": {"agree": 0, "disagree": 0, "too_close_to_tell": 1}, "mean_difference": 0.37, "mean_absolute_difference_as_percent_of_the_mean_size": 168.2, "mean_absolute_difference_in_changes_between_members_as_percent_of_their_mean_size": null}}}, {"quantity": "the reaction energy, in eV", "methods_and_checks": [{"for": ["F"], "about": "Plane-wave PAW DFT on slabs in VASP 6.6.1, with no zero-point terms. A learned potential proposed the structures, r²SCAN+rVV10 converged them, and any other method is a single point on those. Where 17 saddles from the same search were set against experiments, mostly for small molecules on silicon and metals, r²SCAN+rVV10's energy from the gas was off by 0.38 eV on average (70% of their mean size), and too low in 16. Against seven measured activation energies of eliminations from silanes, halodisilanes and germanes in the gas, r²SCAN+rVV10 with zero-point terms was off by 0.18 eV on average (8%), and missed our mark on the changes between like reactions (0.28 eV off, or about 100% of their mean size). On those molecules ωB97M-V (7%) and CCSD(T) (5%) met our marks. The highest step of one atom's removal didn't predict the measured activation energies of eight whole etches of Si and SiO₂, and missed our mark. Three of those, all by halogens or their atoms, had a stage for which no path to a stable product was found, and the other five were off by 0.8 eV on average (about 80%). These checks, and any counts of repeated searches, are from calculations in our DFT code, another code. The quickest 26 of 28 steps that were searched afresh in both codes had the same sort of outcome, though in one a search found only a part of the path. Their r²SCAN+rVV10 barriers and other energies differed by a mean 0.018 eV (under 2%), and by at most 0.05 eV but for two reaction energies (0.13 and 0.28 eV), whose searches probably found different products. The other 2 weren't compared. RPBE has no dispersion term, so can put a state that dispersion binds, as it does a large adsorbed molecule, far too high. The methods' agreement is therefore also counted without it."}, {"for": ["Cl"], "about": "Plane-wave PAW DFT on slabs in VASP 6.6.1, with no zero-point terms. A learned potential proposed the structures, r²SCAN+rVV10 converged them, and any other method is a single point on those. Where 17 saddles from the same search were set against experiments, mostly for small molecules on silicon and metals, r²SCAN+rVV10's energy from the gas was off by 0.38 eV on average (70% of their mean size), and too low in 16. Against seven measured activation energies of eliminations from silanes, halodisilanes and germanes in the gas, r²SCAN+rVV10 with zero-point terms was off by 0.18 eV on average (8%), and missed our mark on the changes between like reactions (0.28 eV off, or about 100% of their mean size). On those molecules ωB97M-V (7%) and CCSD(T) (5%) met our marks. The highest step of one atom's removal didn't predict the measured activation energies of eight whole etches of Si and SiO₂, and missed our mark. Three of those, all by halogens or their atoms, had a stage for which no path to a stable product was found, and the other five were off by 0.8 eV on average (about 80%). These checks, and any counts of repeated searches, are from calculations in our DFT code, another code. The quickest 26 of 28 steps that were searched afresh in both codes had the same sort of outcome, though in one a search found only a part of the path. Their r²SCAN+rVV10 barriers and other energies differed by a mean 0.018 eV (under 2%), and by at most 0.05 eV but for two reaction energies (0.13 and 0.28 eV), whose searches probably found different products. The other 2 weren't compared. RPBE has no dispersion term, so can put a state that dispersion binds, as it does a large adsorbed molecule, far too high. The methods' agreement is therefore also counted without it. A value “on a cluster” is a hybrid's on the slab, corrected to the named method on a cluster that is cut from it, and so isn't independent of that hybrid's."}], "members": [{"member": "F", "note": "Its own record lists a doubt. A search for the etchant's first reaction there has a record of its own. It's to the lowest product found. The first search's product gives -7.71 eV in r²SCAN+rVV10.", "r²SCAN+rVV10": -7.85, "HSE06-D3(BJ)": -7.51, "rev-vdW-DF2": -7.34, "RPBE": -6.72}, {"member": "Cl", "note": "Its own record lists a doubt. Its layer is crowded, and the value includes that strain or its relief.", "r²SCAN+rVV10": -2.73, "HSE06-D3(BJ)": -2.6, "rev-vdW-DF2": -2.43, "RPBE": -1.3, "ωB97M-V on a cluster": -2.78}], "agreement": {"margin": 0.03, "all methods but RPBE and ωB97M-V on a cluster": {"on_each_member's_sign": {"agree": 2, "disagree": 0}, "on_each_pair's_order": {"agree": 1, "disagree": 0}}, "all methods": {"on_each_member's_sign": {"agree": 2, "disagree": 0}, "on_each_pair's_order": {"agree": 1, "disagree": 0}}, "HSE06-D3(BJ) against r²SCAN+rVV10": {"on_each_member's_sign": {"agree": 2, "disagree": 0}, "on_each_pair's_order": {"agree": 1, "disagree": 0}, "mean_difference": 0.235, "mean_absolute_difference_as_percent_of_the_mean_size": 4.4, "mean_absolute_difference_in_changes_between_members_as_percent_of_their_mean_size": 4.1}, "rev-vdW-DF2 against r²SCAN+rVV10": {"on_each_member's_sign": {"agree": 2, "disagree": 0}, "on_each_pair's_order": {"agree": 1, "disagree": 0}, "mean_difference": 0.405, "mean_absolute_difference_as_percent_of_the_mean_size": 7.7, "mean_absolute_difference_in_changes_between_members_as_percent_of_their_mean_size": 4.1}, "RPBE against r²SCAN+rVV10": {"on_each_member's_sign": {"agree": 2, "disagree": 0}, "on_each_pair's_order": {"agree": 1, "disagree": 0}, "mean_difference": 1.28, "mean_absolute_difference_as_percent_of_the_mean_size": 24.2, "mean_absolute_difference_in_changes_between_members_as_percent_of_their_mean_size": 5.9}}}]}